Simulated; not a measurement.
{"material": "Fm-3m PrH₂(111) on Pbcn Mo₂C(101)", "family": "joints between two conductors", "design": {"substrate": "Mo2C", "film": "PrH2", "fit": 1}, "method": "One abrupt interface between two stoichiometric slabs in vacuum, at 0 K, with the film strained to the substrate. Indices are on the axes of each space group's standard setting. Each crystal was relaxed beforehand in r²SCAN+rVV10 in VASP. The learned potential PET-MAD ranked its faces and endings, and with D3 chose the arrangement, and but for magnetic metals and some other magnets set the film's thinning and inner displacements and each slab's far face, which DFT holds as they are. r²SCAN+rVV10 in our DFT code (PAW, 480 eV, dipole correction) relaxed up to 6 Å on each side of the interface, and the same atoms of each slab alone, for up to three pairs of endings. The values are those of the pair with the highest work of separation less the cost of its two cuts, which is the potential's less what the bare slabs gain in DFT.", "check_against_measurements": {"summary": "The works were compared with published values for 30 pairs. The 6 pairs of solid elements, whose values rest on estimated surface energies, were 0.27 J/m² off (root mean square), but the 24 of a metal on a carbide, nitride or boride, mostly measured as liquid drops and then raised by 28% (the median by which the solid metals' calculated surface energies exceed their liquids' measured surface tensions), were 1.3 J/m² too high on average, and their differences hardly beat predicting none (1.15 against 1.26 J/m²). The work functions of 41 faces, nearly all of elements, were 0.31 eV off, and 0.11 eV too low on average. Works between other compounds, and the distance, are unchecked. About a fifth of the library was added after this comparison: most of its magnets, ordered alloys and semimetals, every crystal of over 24 atoms, and those with Pr, Nd or a noble gas.", "properties": {"work of separation": {"bar": "missed, with an error in a change of 1.18 J/m², against a bar of 0.45 and 1.44 for predicting no change", "least_change_taken_as_resolved": "1.45 J/m²"}, "contact potential": {"bar": "missed, with an error in a change of 0.41 eV, against a bar of 0.30 and 0.82 for predicting no change", "least_change_taken_as_resolved": "0.45 eV"}}}, "warnings": ["The 4f electrons of Pr are held in the core, as for a trivalent atom, by pslibrary's PAW files with an added f projector that was set by agreement with VASP.", "Nothing tests how far the two crystals would react in time, or whether this interface could be grown. Other faces, endings or oxygen contents can give very different values."], "caution": "Some of these results are doubtful; see the notes after them.", "substrate": {"formula": "Mo2C", "space_group": "Pbcn", "lattice_lengths_A": [4.721, 6.046, 5.207], "face": "(101)", "cells_in_the_ending": 1, "outer_planes_before_relaxing": "Mo₂C₂, Mo₂ at 0.6 Å, Mo₂C₂ at 1.9 Å, Mo₂ at 2.3 Å", "on_the_relaxed_bare_face": "each element's outermost atom lies at a depth of 0.0 Å for C and 0.2 Å for Mo", "bare_work_function_eV": 4.36}, "film": {"formula": "PrH2", "space_group": "Fm-3m", "lattice_lengths_A": [5.542, 5.542, 5.542], "face": "(111)", "cells_in_the_ending": 1, "outer_planes_before_relaxing": "H, Pr at 0.8 Å, H at 1.6 Å", "on_the_relaxed_bare_face": "each element's outermost atom lies at a depth of 0.0 Å for H and 0.9 Å for Pr", "note": "The lattice lengths are the unstrained crystal's, and the bare levels the strained film's.", "bare_work_function_eV": 2.74}, "fit": "6 cells of PrH₂(111) on 2 of Mo₂C(101), with [1-21] along [10-1], in 85.0 Å² and 156 atoms; the film is strained by +3.6% and +2.9% in the plane and −1.0% along its normal", "values": {"work_of_separation_J_per_m2": 2.64, "shortest_distance_across_A": 1.86, "contact_potential_eV": -1.62}, "standard_errors": {}, "definitions": {"work_of_separation_J_per_m2": "The energy to part the interface into two relaxed slabs, with the film still strained.", "shortest_distance_across_A": "The shortest distance between an atom of the substrate and one of the film.", "contact_potential_eV": "The film's work function less the substrate's, on the bare faces that join."}, "search": ["the learned potential PET-MAD, with D3's dispersion, relaxed 48 placings of 3 pairs of endings, and has a work of separation of 2.64 J/m² for this one", "Mo₂C ends, before relaxing and in one cell of its face, in Mo₂C₂, Mo₂ at 0.6 Å, Mo₂C₂ at 1.9 Å, Mo₂ at 2.3 Å", "PrH₂ ends, before relaxing and in one cell of its face, in H, Pr at 0.8 Å, H at 1.6 Å", "the potential has no spin, and was given La in place of Pr"], "other_endings": ["in the same DFT with Mo₂C ending in MoC₂, Mo₂ at 0.5 Å, Mo₂C₂ at 1.9 Å, Mo₂ at 2.3 Å (the cut goes through a plane of Mo₂C₂, and leaves it partly filled, with MoC₂), which ranks 0.25 J/m² behind: contact potential −1.72 eV and work of separation 2.49 J/m², with a bare work function of 4.46 eV for Mo₂C and H–Mo nearest across (its joined cell's furthest atom, of H, moved 1.85 Å; less sure, for a rearranged joined cell)", "in the same DFT with Mo₂C ending in Mo, Mo₂C₂ at 1.3 Å, Mo₂ at 1.7 Å, Mo₂C₂ at 3.1 Å (the cut goes through a plane of Mo₂C₂, and leaves it partly filled, with Mo), which ranks 0.37 J/m² behind: contact potential −1.31 eV and work of separation 2.38 J/m², with a bare work function of 4.05 eV for Mo₂C and H–Mo nearest across (its joined cell's furthest atom, of H, moved 1.92 Å; less sure, for a rearranged joined cell)"], "bonding": "shortest distance across 1.86 Å (H–Mo, the film's atom first); contacts within 1.17 times their covalent radii and 0.7 Å of both atoms' shortest: H–Mo 5.9 per nm² at 1.86–1.89 Å, Pr–C 5.9 per nm² at 2.50–2.91 Å, Pr–Mo 3.5 per nm² at 3.14–3.35 Å", "structure": {"cell_A": [[0.0, 7.029, 0.0], [-12.092, 0.0, 0.0], [0.0, 0.0, 38.4]], "symbols": "Mo Mo C C Mo Mo Mo Mo C C Mo Mo Mo Mo C C Mo Mo Mo Mo C C Mo Mo Mo Mo C C Mo Mo Mo Mo C C Mo Mo Mo Mo C C Mo Mo Mo Mo C C Mo Mo Mo Mo C C Mo Mo Mo Mo C C Mo Mo Mo Mo C C Mo Mo Mo Mo C C Mo Mo Mo Mo C C Mo Mo Mo Mo C C Mo Mo H Pr H H Pr H H Pr H H Pr H H Pr H H Pr H H Pr H H Pr H H Pr H H Pr H H Pr H H Pr H H Pr H H Pr H H Pr H H Pr H H Pr H H Pr H H Pr H H Pr H H Pr H H Pr H H Pr H H Pr H", "substrate_atoms": 84, "positions_from_the_learned_potential_A": [[-3.77, 2.81, 7.46], [-0.68, 3.0, 7.53], [-2.17, 1.52, 7.31], [-0.71, 5.01, 7.59], [-0.86, 0.01, 7.97], [-3.64, 0.2, 8.1], [-2.31, 4.96, 9.0], [-5.32, 4.92, 9.11], [-3.78, 3.47, 9.33], [-5.32, 6.98, 9.33], [-5.35, 2.04, 9.57], [-2.25, 1.98, 9.61], [-3.77, 6.82, 10.79], [-0.76, 6.83, 10.83], [-2.28, 5.37, 11.06], [-0.75, 1.88, 11.1], [-0.73, 3.96, 11.35], [-3.76, 3.92, 11.38], [-2.29, 1.74, 12.53], [-5.31, 1.71, 12.56], [-3.76, 0.28, 12.82], [-5.31, 3.79, 12.82], [-5.31, 5.87, 13.09], [-2.29, 5.84, 13.12], [-3.76, 3.65, 14.26], [-0.73, 3.63, 14.32], [-2.27, 2.21, 14.59], [-0.75, 5.71, 14.55], [-0.75, 0.75, 14.85], [-3.76, 0.75, 14.86], [-2.26, 5.57, 16.04], [-5.31, 5.55, 16.02], [-3.75, 4.09, 16.31], [-5.33, 0.59, 16.33], [-5.31, 2.66, 16.51], [-2.27, 2.62, 16.66], [-3.65, 0.38, 17.58], [-0.86, 0.49, 17.69], [-2.23, 6.01, 18.33], [-0.7, 2.43, 18.2], [-0.76, 4.48, 18.13], [-3.84, 4.67, 18.23], [-9.82, 2.81, 7.46], [-6.72, 3.0, 7.53], [-8.22, 1.52, 7.31], [-6.76, 5.01, 7.59], [-6.91, 0.01, 7.97], [-9.69, 0.2, 8.1], [-8.36, 4.96, 9.0], [-11.37, 4.92, 9.11], [-9.82, 3.47, 9.33], [-11.37, 6.98, 9.33], [-11.4, 2.04, 9.57], [-8.3, 1.98, 9.61], [-9.81, 6.82, 10.79], [-6.81, 6.83, 10.83], [-8.33, 5.37, 11.06], [-6.8, 1.88, 11.1], [-6.77, 3.96, 11.35], [-9.81, 3.92, 11.38], [-8.33, 1.74, 12.53], [-11.36, 1.71, 12.56], [-9.81, 0.28, 12.82], [-11.35, 3.79, 12.82], [-11.36, 5.87, 13.09], [-8.33, 5.84, 13.12], [-9.81, 3.66, 14.28], [-6.78, 3.63, 14.3], [-8.32, 2.2, 14.6], [-6.81, 5.71, 14.56], [-6.78, 0.76, 14.8], [-9.81, 0.73, 14.86], [-8.35, 5.64, 16.01], [-11.39, 5.53, 16.05], [-9.83, 4.1, 16.31], [-11.34, 0.58, 16.34], [-11.36, 2.65, 16.61], [-8.39, 2.56, 16.67], [-9.8, 0.37, 17.72], [-6.74, 0.56, 17.86], [-8.19, 6.11, 18.15], [-6.77, 2.58, 18.02], [-6.75, 4.6, 17.98], [-9.68, 4.66, 18.21], [-4.49, 1.59, 31.09], [-8.52, 6.28, 30.22], [-6.51, 0.42, 29.53], [-8.52, 6.28, 27.88], [-6.51, 0.43, 27.05], [-4.49, 1.6, 26.24], [-6.5, 0.46, 24.59], [-4.48, 1.6, 23.78], [-8.52, 6.3, 23.14], [-4.53, 1.73, 21.32], [-4.47, 6.37, 20.58], [-6.51, 0.51, 19.77], [-8.52, 1.59, 31.09], [-0.46, 6.28, 30.22], [-10.54, 0.42, 29.53], [-0.46, 6.28, 27.88], [-10.54, 0.43, 27.05], [-8.52, 1.6, 26.24], [-10.55, 0.44, 24.59], [-8.54, 1.63, 23.8], [-0.46, 6.29, 23.09], [-8.55, 1.7, 21.33], [-8.47, 6.32, 20.67], [-10.29, 0.41, 19.55], [-6.5, 5.11, 31.09], [-10.53, 2.76, 30.22], [-8.53, 3.94, 29.53], [-10.54, 2.77, 27.88], [-8.52, 3.94, 27.05], [-6.5, 5.12, 26.24], [-8.52, 3.94, 24.6], [-6.49, 5.12, 23.85], [-10.56, 2.78, 22.93], [-6.46, 5.14, 21.44], [-6.48, 2.84, 20.48], [-8.85, 4.04, 19.79], [-0.46, 1.59, 31.09], [-4.49, 6.28, 30.22], [-2.48, 0.42, 29.53], [-4.49, 6.28, 27.88], [-2.47, 0.43, 27.05], [-0.46, 1.6, 26.24], [-2.47, 0.43, 24.58], [-0.46, 1.6, 23.78], [-4.47, 6.28, 23.08], [-0.44, 1.69, 21.36], [-0.42, 6.35, 20.61], [-2.46, 0.44, 21.44], [-10.54, 5.11, 31.09], [-2.47, 2.76, 30.22], [-0.46, 3.94, 29.53], [-2.47, 2.77, 27.88], [-0.46, 3.94, 27.05], [-10.53, 5.12, 26.24], [-0.47, 3.92, 24.59], [-10.54, 5.1, 23.82], [-2.48, 2.78, 22.97], [-10.55, 5.16, 21.42], [-10.72, 2.65, 20.21], [-0.56, 4.2, 19.95], [-2.47, 5.11, 31.09], [-6.5, 2.76, 30.22], [-4.49, 3.94, 29.53], [-6.51, 2.77, 27.88], [-4.49, 3.94, 27.05], [-2.47, 5.12, 26.24], [-4.47, 3.92, 24.59], [-2.47, 5.09, 23.81], [-6.5, 2.8, 23.04], [-2.43, 5.03, 21.42], [-2.42, 2.63, 20.3], [-4.31, 4.03, 19.94]], "relaxed_positions_A": [[-3.77, 2.81, 7.46], [-0.68, 3.0, 7.53], [-2.17, 1.52, 7.31], [-0.71, 5.01, 7.59], [-0.86, 0.01, 7.97], [-3.64, 0.2, 8.1], [-2.31, 4.96, 9.0], [-5.32, 4.92, 9.11], [-3.78, 3.47, 9.33], [-5.32, 6.98, 9.33], [-5.35, 2.04, 9.57], [-2.25, 1.98, 9.61], [-3.77, 6.82, 10.79], [-0.76, 6.83, 10.83], [-2.28, 5.37, 11.06], [-0.75, 1.88, 11.1], [-0.73, 3.96, 11.35], [-3.76, 3.92, 11.38], [-2.29, 1.74, 12.53], [-5.31, 1.71, 12.56], [-3.76, 0.28, 12.82], [-5.31, 3.79, 12.82], [-5.31, 5.87, 13.09], [-2.29, 5.84, 13.12], [-3.74, 3.67, 14.26], [-0.74, 3.62, 14.29], [-2.27, 2.2, 14.62], [-0.75, 5.72, 14.55], [-0.74, 0.77, 14.85], [-3.77, 0.76, 14.89], [-2.26, 5.6, 16.04], [-5.34, 5.57, 16.06], [-3.77, 4.14, 16.3], [-5.33, 0.61, 16.37], [-5.32, 2.69, 16.54], [-2.32, 2.63, 16.68], [-3.63, 0.42, 17.58], [-0.8, 0.48, 17.72], [-2.21, 6.03, 18.33], [-0.72, 2.42, 18.22], [-0.74, 4.46, 18.12], [-3.8, 4.7, 18.22], [-9.82, 2.81, 7.46], [-6.72, 3.0, 7.53], [-8.22, 1.52, 7.31], [-6.76, 5.01, 7.59], [-6.91, 0.01, 7.97], [-9.69, 0.2, 8.1], [-8.36, 4.96, 9.0], [-11.37, 4.92, 9.11], [-9.82, 3.47, 9.33], [-11.37, 6.98, 9.33], [-11.4, 2.04, 9.57], [-8.3, 1.98, 9.61], [-9.81, 6.82, 10.79], [-6.81, 6.83, 10.83], [-8.33, 5.37, 11.06], [-6.8, 1.88, 11.1], [-6.77, 3.96, 11.35], [-9.81, 3.92, 11.38], [-8.33, 1.74, 12.53], [-11.36, 1.71, 12.56], [-9.81, 0.28, 12.82], [-11.35, 3.79, 12.82], [-11.36, 5.87, 13.09], [-8.33, 5.84, 13.12], [-9.79, 3.67, 14.27], [-6.78, 3.62, 14.28], [-8.33, 2.2, 14.64], [-6.8, 5.72, 14.56], [-6.77, 0.78, 14.83], [-9.81, 0.73, 14.86], [-8.34, 5.65, 16.02], [-11.38, 5.56, 16.03], [-9.84, 4.12, 16.3], [-11.34, 0.6, 16.32], [-11.4, 2.69, 16.6], [-8.43, 2.58, 16.7], [-9.81, 0.4, 17.75], [-6.74, 0.56, 17.88], [-8.22, 6.13, 18.14], [-6.77, 2.58, 18.05], [-6.8, 4.61, 17.99], [-9.73, 4.71, 18.2], [-4.51, 1.58, 30.93], [-8.54, 6.26, 30.06], [-6.53, 0.41, 29.37], [-8.55, 6.27, 27.72], [-6.53, 0.41, 26.89], [-4.51, 1.59, 26.08], [-6.53, 0.47, 24.5], [-4.52, 1.62, 23.71], [-8.54, 6.32, 23.07], [-4.53, 1.72, 21.26], [-4.57, 6.35, 20.61], [-6.53, 0.52, 19.76], [-8.54, 1.58, 30.93], [-0.48, 6.26, 30.06], [-10.57, 0.41, 29.37], [-0.48, 6.27, 27.72], [-10.56, 0.41, 26.89], [-8.54, 1.59, 26.08], [-10.56, 0.45, 24.49], [-8.56, 1.66, 23.69], [-0.49, 6.3, 23.05], [-8.58, 1.69, 21.27], [-8.49, 6.32, 20.67], [-10.21, 0.48, 19.56], [-6.53, 5.09, 30.93], [-10.56, 2.75, 30.06], [-8.55, 3.92, 29.37], [-10.56, 2.75, 27.72], [-8.55, 3.93, 26.89], [-6.53, 5.11, 26.08], [-8.54, 3.97, 24.48], [-6.52, 5.15, 23.76], [-10.58, 2.81, 22.84], [-6.51, 5.13, 21.36], [-6.47, 2.79, 20.52], [-8.98, 4.09, 19.81], [-0.48, 1.58, 30.93], [-4.51, 6.26, 30.06], [-2.5, 0.41, 29.37], [-4.51, 6.27, 27.72], [-2.5, 0.41, 26.89], [-0.48, 1.59, 26.08], [-2.5, 0.43, 24.49], [-0.46, 1.64, 23.72], [-4.51, 6.29, 23.03], [-0.47, 1.65, 21.33], [-0.55, 6.3, 20.64], [-2.53, 0.43, 21.4], [-10.56, 5.09, 30.93], [-2.5, 2.75, 30.06], [-0.49, 3.92, 29.37], [-2.5, 2.75, 27.72], [-0.48, 3.93, 26.89], [-10.56, 5.11, 26.08], [-0.48, 3.95, 24.47], [-10.56, 5.14, 23.73], [-2.49, 2.78, 22.89], [-10.62, 5.27, 21.38], [-10.74, 2.61, 20.25], [-0.53, 4.16, 19.94], [-2.5, 5.09, 30.93], [-6.53, 2.75, 30.06], [-4.52, 3.92, 29.37], [-6.53, 2.75, 27.72], [-4.51, 3.93, 26.89], [-2.5, 5.11, 26.08], [-4.51, 3.94, 24.48], [-2.51, 5.1, 23.74], [-6.53, 2.83, 23.0], [-2.46, 4.96, 21.38], [-2.42, 2.64, 20.34], [-4.32, 4.02, 19.9]], "largest_force_eV_per_A": 0.051}, "notes_on_the_results": {"warnings": ["The joined cell has rearranged, moving an atom of H in PrH₂ by 1.7 Å, and another search could end elsewhere."]}, "run_times": ["structure search with the learned potential PET-MAD and D3 (156 atoms): 317 s on 16 vCPUs (AMD EPYC).", "r²SCAN+rVV10 relaxation of a slab in our DFT code, 7 runs (72 to 156 atoms): 46 to 884 s each on 16 vCPUs (AMD EPYC, Intel Xeon).", "r²SCAN+rVV10 single point of a slab in our DFT code, 3 runs (156 atoms): 149 to 265 s each on 60 vCPUs (AMD EPYC, Intel Xeon).", "r²SCAN+rVV10 single point of a slab in our DFT code, 4 runs (72 to 84 atoms): 116 to 201 s each on 16 vCPUs (Intel Xeon)."]}